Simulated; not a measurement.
{"formula": "BaBiSb", "space_group": "P3m1", "property": "band gap", "method": {"name": "HSE06, without phonons or spin–orbit coupling, but for the values that name the coupling", "program": "dft", "known_error": "In our tests HSE06 closed several narrow gaps, of up to 0.3 eV, and an optical one of 0.75 eV. A zero can also be false where the real crystal has a lower symmetry."}, "structure": {"cell": {"a": 5.204, "c": 4.821}, "sites": [["Ba", "1a", 0, 0, 0], ["Bi", "1b", "1/3", "2/3", 0.4595], ["Sb", "1c", "2/3", "1/3", 0.5628]], "relaxed_in": "r²SCAN+rVV10", "starting_structure": "a calculated one from the Alexandria database"}, "values": {"band_gap_eV": 0.0, "band_gap_with_spin_orbit_eV": 0.0}, "ground_state": {"method": "r²SCAN+rVV10", "program": "dft", "energy_above_hull_meV_per_atom": 89, "band_gap_eV": 0.0, "band_gap_with_spin_orbit_eV": 0.0, "magnetic_order": "none"}, "notes_on_the_results": {"notes": ["When HSE06 is made self-consistent with spin–orbit coupling, there is still no gap.", "The remaining notes are on the crystal's structure and ground state.", "The crystal lies 89 meV per atom above another structure of this formula, one built by analogy with a form of PuBiSb, in space group P2_1/m."]}, "run_times": {"this_property": ["HSE06 single point with band energies (3 atoms, 150 k-points, bands at 5 k-points): 22 s on 16 vCPUs (Intel Xeon).", "r²SCAN+SOC single point with band energies (3 atoms, 336 k-points, with a search for the band edges over many further k-points): 6 s on 16 vCPUs (AMD EPYC).", "HSE06+SOC single point with band energies (3 atoms, 150 k-points, bands at 1 k-point): 57 s on 16 vCPUs (AMD EPYC).", "r²SCAN single point, 2 runs (3 atoms): 6 s (5×5×5 k-mesh) and 33 s (2,250 k-points) on 4 vCPUs (Intel Xeon).", "r²SCAN single point with band energies (3 atoms, 486 k-points, bands at 250 k-points): 33 s on 4 vCPUs (Intel Xeon).", "Together these used 27 vCPU-minutes."]}}